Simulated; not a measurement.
{"formula": "Hf2Cr3Fe", "space_group": "C2/m", "property": "plasma frequency and Fermi velocity", "method": {"name": "r²SCAN", "program": "The DFT code and BoltzTraP2 26.3.1", "known_error": "In our tests on 28 metals, its plasma frequencies missed the measured ones by 13% in the median and were mostly too high, most of all in the magnets Fe and FeSn, at 1.7 and 2.6 times the measured."}, "notes": ["BoltzTraP2 interpolated the bands from 595 irreducible k-points. The sums over the Fermi surface are at 300 K, without spin–orbit coupling. The plasma frequency is Drude's, unscreened. All electrons are taken to have one mean free path λ, which isn't calculated. Correlations that make electrons heavier are left out.", "These are the figures of the magnetic order that is given, and can change much with that order.", "The remaining notes are on the crystal's structure and ground state.", "r²SCAN puts the magnetic metals Cr, Fe and Co too low in energy beside many of their compounds, so one that has been made can seem unstable, most of all where that element is among its competing phases.", "r²SCAN can give a metal moments that are too large, or that the real one lacks, and can choose the wrong order."], "values": {"plasma_frequency_eV": 3.15, "rms_fermi_velocity_1e5_m_per_s": 3.21, "resistivity_times_mean_free_path_1e-16_ohm_m2": 17.1, "lowest_plasma_frequency_eV": 2.99, "highest_plasma_frequency_eV": 3.45, "resistivity_times_mean_free_path_along_best_axis_1e-16_ohm_m2": 15.0, "resistivity_times_mean_free_path_along_worst_axis_1e-16_ohm_m2": 18.7, "spin_polarisation_of_current_percent": 32}, "structure": {"cell": {"a": 8.434, "b": 5.147, "c": 4.968, "beta": 122.53}, "sites": [["Hf", "4i", 0.3746, 0, 0.6256], ["Cr", "2a", 0, 0, 0], ["Cr", "4e", 0.25, 0.25, 0], ["Fe", "2c", 0, 0, 0.5]], "relaxed_in": "r²SCAN", "starting_structure": "a calculated one from the Alexandria database"}, "ground_state": {"method": "r²SCAN", "program": "dft", "energy_above_hull_meV_per_atom": 105, "magnetic_order": "ferrimagnetic"}, "notes_on_the_results": {"notes": ["The plasma frequency is 3.45 eV at 9° from c, 3.01 along b and 2.99 at 9° from the normal to the bc plane, with a root mean square of 3.15.", "The resistivity times λ is 15.0 × 10⁻¹⁶ Ω m² at 11° from c, 18.2 at 11° from the normal to the bc plane and 18.7 along b, with a harmonic mean of 17.1.", "The mean plasma frequency is 2.57 eV for the majority spin and 1.83 eV for the minority spin, which add in squares. In these sums the two spins have 0.36 and 0.20 states per eV and atom, with root-mean-square velocities of 3.26 and 3.12 × 10⁵ m/s. With one relaxation time, the current's spin polarisation is 32%, in favour of the majority spin.", "The remaining notes are on the crystal's structure and ground state.", "The crystal's relaxation began in space group R-3m with 6 atoms in the primitive cell, and didn't keep that symmetry."]}, "run_times": {"this_property": ["r²SCAN single point with band energies, 3 runs (6 atoms, 10×10×10 k-mesh, spin-polarised): from 25 s (bands at 230 k-points) to 30 s (bands at 320 k-points) on 16 vCPUs (AMD EPYC), summing to 81 s.", "BoltzTraP2, band interpolation and Boltzmann transport, 2 runs (6 atoms): 8 s (11 bands, 230 irreducible k-points) and 8 s (12 bands, 595 irreducible k-points) on 4 vCPUs (AMD EPYC).", "Together these used 23 vCPU-minutes."]}}